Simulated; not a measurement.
{"formula": "Sc12Mn5C15", "space_group": "P-62m", "property": "orbital make-up of the electronic states", "method": {"name": "r²SCAN, with Löwdin's projections of the states", "program": "our DFT code", "known_error": "In our tests on 61 crystals, our DFT code and VASP agreed within 0.05 eV on a centre and 1 point on a share nine times in ten, but another choice of orbitals often changes a share by 10 to 60% of itself, and typically moves a centre by 0.1 eV, or by 0.3 for an early metal's d and 0.7 for a metal's p."}, "notes": ["Our DFT code projects the states on free atoms' orbitals, made orthogonal by Löwdin's method, and our own script averages over energy, so counts and shares are approximate.", "A shell's centre is the mean energy of the middle 80% of its filled states, over all its element's atoms, and its marks are the means around their 10% and 90% points. Its count includes its share of the bonds, so a formally empty shell has one too.", "Energies are from the Fermi level, and states are counted down to −12 eV, or −17 for Sc 3d and C 2p. A shell may have gaps between its marks, so its centre is a mean and needn't be a level. Weight in a distant band can pull a mark far out, and the centre too.", "Densities of states are of both spins, and are converged to about 5%, except beside narrow peaks and in dips. Those at the Fermi level are averaged over about 0.1 eV, so beside a steep edge they take in its tail.", "The rest of the states lies in shells that aren't named, such as most elements' outer s, or in no orbital, as between the atoms. Most metals' empty p shells aren't projected on, so their neighbours' counts and shares take in part of that weight.", "The d shell of Sc is wide enough to take in part of the neighbours' states, so its weight in the filled states and at the Fermi level can be too high.", "The remaining notes are on the crystal's structure and ground state.", "r²SCAN can give a metal moments that are too large, or that the real one lacks, and can choose the wrong order."], "values": {"filled_shells": {"Sc 3d": {"electrons_per_atom": 1.7, "centre_eV": -2.81, "lower_mark_eV": null, "upper_mark_eV": -0.5}, "Mn 3d": {"electrons_per_atom": 5.7, "centre_eV": -2.64, "lower_mark_eV": -5.5, "upper_mark_eV": -0.7}, "C 2p": {"electrons_per_atom": 3.3, "centre_eV": -3.72, "lower_mark_eV": -6.7, "upper_mark_eV": -1.5}}, "states_at_the_fermi_level_per_eV_per_atom": 0.38, "mean_states_per_eV_per_atom_in_ranges_from_the_fermi_level": {"−1.5 to 0 eV": 0.39, "−0.3 to 0 eV": 0.4, "0 to 0.3 eV": 0.34, "0 to 1.5 eV": 0.43}, "shares_at_the_fermi_level_percent": {"Sc 3d": 44, "Mn 3d": 30, "C 2p": 18, "the rest": 8}, "states_at_the_fermi_level_per_eV_per_atom_of_its_element": {"Sc 3d": 0.44, "Mn 3d": 0.73, "C 2p": 0.15}}, "structure": {"cell": {"a": 10.036, "c": 4.683}, "sites": [["Sc", "3f", 0.2135, 0, 0], ["Sc", "3f", 0.5626, 0, 0], ["Sc", "6k", 0.1839, 0.4531, 0.5], ["Mn", "2c", "1/3", "2/3", 0], ["Mn", "3g", 0.8457, 0, 0.5], ["C", "3g", 0.2131, 0, 0.5], ["C", "3g", 0.5339, 0, 0.5], ["C", "3g", 0.666, 0, 0.5], ["C", "6j", 0.1934, 0.4698, 0]], "relaxed_in": "r²SCAN", "starting_structure": "a calculated one from the Alexandria database"}, "ground_state": {"method": "r²SCAN", "program": "our DFT code", "energy_above_hull_meV_per_atom": 72, "magnetic_order": "ferrimagnetic"}, "notes_on_the_results": {"notes": ["Part of Sc 3d lies far down, among the s bands, which pull its lower mark down to −8.3 eV, so that isn't given as a value.", "Within 1.5 eV of the Fermi level the density of states, per eV and atom and averaged over about 0.1 eV, is highest (0.62) at +1.00 eV. Within 1.5 eV of the Fermi level it is lowest (0.25) at −1.30 eV."]}, "run_times": {"this_property": ["Our DFT code, r²SCAN single point with density of states (32 atoms, 128 k-points, 896-point k-mesh for the density of states, spin-polarised): 7.3 min on 16 vCPUs (Intel Xeon)."]}}